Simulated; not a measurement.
{"formula": "Mn5Ir", "space_group": "Amm2", "property": "plasma frequency and Fermi velocity", "method": {"name": "r²SCAN", "program": "The DFT code and BoltzTraP2 26.3.1", "known_error": "In our tests on 28 metals, its plasma frequencies missed the measured ones by 13% in the median and were mostly too high, most of all in the magnets Fe and FeSn, at 1.7 and 2.6 times the measured."}, "notes": ["BoltzTraP2 interpolated the bands from 1386 irreducible k-points. The sums over the Fermi surface are at 300 K, without spin–orbit coupling. The plasma frequency is Drude's, unscreened. All electrons are taken to have one mean free path λ, which isn't calculated. Correlations that make electrons heavier are left out.", "These are the figures of the magnetic order that is given, and can change much with that order.", "The remaining notes are on the crystal's structure and ground state.", "A non-collinear magnetic order, of which none was calculated, may be lower.", "r²SCAN can give a metal moments that are too large, or that the real one lacks, and can choose the wrong order.", "r²SCAN's large moments on Mn made several metals' volumes over 5% too large in our tests."], "caution": "The crystal's structure or ground state is in some doubt; see the notes after the results.", "structure": {"cell": {"a": 4.429, "b": 8.331, "c": 4.619}, "sites": [["Mn", "2a", 0, 0, 0], ["Mn", "4d", 0, 0.1651, 0.4677], ["Mn", "4e", 0.5, 0.1701, 0.8465], ["Ir", "2b", 0.5, 0, 0.3502]], "relaxed_in": "r²SCAN", "starting_structure": "a calculated one from the Alexandria database"}, "values": {"plasma_frequency_eV": 2.17, "rms_fermi_velocity_1e5_m_per_s": 1.88, "resistivity_times_mean_free_path_1e-16_ohm_m2": 21.8, "lowest_plasma_frequency_eV": 1.77, "highest_plasma_frequency_eV": 2.51, "resistivity_times_mean_free_path_along_best_axis_1e-16_ohm_m2": 17.1, "resistivity_times_mean_free_path_along_worst_axis_1e-16_ohm_m2": 28.4}, "ground_state": {"method": "r²SCAN", "program": "dft", "energy_above_hull_meV_per_atom": 29, "magnetic_order": "antiferromagnetic"}, "notes_on_the_results": {"notes": ["The plasma frequency is 2.51 eV along a, 2.17 along c and 1.77 along b, with a root mean square of 2.17. On their own k-mesh, these sums have 0.73 states per eV and atom at the Fermi level.", "The resistivity times λ is 17.1 × 10⁻¹⁶ Ω m² along a, 22.8 along c and 28.4 along b, with a harmonic mean of 21.8.", "The remaining notes are on the crystal's structure and ground state.", "The crystal's relaxation began in space group P-62m with 6 atoms in the primitive cell, and didn't keep that symmetry.", "Another structure of this formula, one from Alexandria in space group Cmmm, lies 17 meV per atom below the crystal."]}, "run_times": {"this_property": ["r²SCAN single point with band energies, 10 runs (12 atoms, 600 k-points, spin-polarised): from 31 s (bands at 90 k-points) to 72 s (bands at 462 k-points) on 16 vCPUs (AMD EPYC), summing to 9.5 min.", "BoltzTraP2, band interpolation and Boltzmann transport, 4 runs (12 atoms, 14 bands): from 4 s (90 irreducible k-points) to 12 s (1,386 irreducible k-points) on 4 vCPUs (AMD EPYC), summing to 25 s.", "Together these used 2.6 vCPU-hours."]}}